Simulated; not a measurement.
{"formula": "MgGe(PO4)2", "space_group": "C2/m", "property": "band gap under pressure", "method": {"name": "r²SCAN, from cells of slightly less and more volume with the shape and atoms relaxed, at 0 K", "program": "dft", "known_error": "In our tests of r²SCAN on nine mostly stiff crystals without moments, the gap's dE/d ln V was on average 1.0 eV from the measured one and its dE/dP 7 meV per GPa, though a soft crystal's error per GPa can be many times that."}, "notes": ["The remaining notes are on the crystal's structure and ground state.", "The gap in r²SCAN is typically 20 to 30% too narrow, by our tests."], "values": {"gap_slope_with_pressure_meV_per_GPa": 32.7, "gap_slope_with_log_volume_eV": -2.78, "least_direct_gap_slope_with_log_volume_eV": -2.47, "hydrostatic_bulk_modulus_GPa": 85.3}, "structure": {"cell": {"a": 7.677, "b": 5.141, "c": 6.363, "beta": 91.11}, "sites": [["Mg", "2a", 0, 0, 0], ["Ge", "2c", 0, 0, 0.5], ["P", "4i", 0.3489, 0, 0.2656], ["O", "4i", 0.2349, 0, 0.4608], ["O", "4i", 0.2527, 0, 0.0609], ["O", "8j", 0.0312, 0.2522, 0.7204]], "relaxed_in": "r²SCAN", "starting_structure": "a calculated one, made by putting other elements into a structure from the Materials Project or the Crystallography Open Database and relaxing it with the learned potential PET-OMat"}, "ground_state": {"method": "r²SCAN", "program": "dft", "energy_above_hull_meV_per_atom": 29, "band_gap_eV": 4.32, "magnetic_order": "none"}, "notes_on_the_results": {"notes": ["With 2% less and more volume (steps of 0.02 in ln V), and the shape and atoms relaxed, the pressure changes by +1.82 and −1.59 GPa, which is a bulk modulus of 85.3 GPa. Each 1% of volume changes a by 0.34%, b by 0.08% and c by 0.59%, and the angles too.", "The r²SCAN gap changes by +59 meV when squeezed and by −52 meV when stretched, so dE/d ln V is −2.78 eV and dE/dP is 32.7 meV per GPa.", "The least direct gap changes by +53 meV when squeezed and by −45 meV when stretched, so its dE/d ln V is −2.47 eV and its dE/dP is 28.9 meV per GPa."]}, "run_times": {"this_property": ["r²SCAN relaxation in a fixed cell, 7 runs (12 atoms, 288 k-points): from 10 s (4 steps) to 19 s (5 steps) on 16 vCPUs (AMD EPYC), summing to 99 s.", "r²SCAN single point with band energies, 3 runs (12 atoms, 75 k-points): from 10 s (bands at 71 k-points) to 23 s (bands at 66 k-points) on 4 vCPUs (AMD EPYC), summing to 45 s.", "Together these used 29 vCPU-minutes."]}}